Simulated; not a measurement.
{"defect": "interstitial O", "place": "0.7 Å into the amorphous SiO₂ from interface 1, the upper (001) face of Si under SiO₂", "stack": "ZrO₂/SiO₂ on Si(001)", "series": ["interstitial O beside site 237 in a stack of HfO₂/SiO₂ on Si(001), and in stacks of the same bonding, by the high-κ layer's share of Zr"], "model": "The clean cell has 289 atoms and is 10.9 × 10.9 Å in the plane. It repeats 16 Å of Si, 6 Å of amorphous SiO₂, 10 Å of amorphous ZrO₂ and 6 Å of amorphous SiO₂, with no vacuum. The cell is a periodic stack of 16 Å of Si(001), at its own r²SCAN lattice in the plane, and 10 Å of amorphous ZrO₂, of about 5.5 g/cm³, with 6 Å of amorphous SiO₂ between them on each side. The channel's two faces have 24 Si–O and 4 Si–H bonds, and 2 Si–Si between their own atoms. The film has just enough oxygen to close every shell. The learned potentials NEP89 and PET-MAD melted the film and cooled it over about 160 ps, with restraints that kept the faces' chosen bonds, the layers and a small dipole, and kept it from crystallising. It was chosen from several such quenches for a clean gap and a weak field in the channel, in r²SCAN, as HfO₂/SiO₂ on Si(001), whose elements were then changed. r²SCAN made and undid 12 defects in it, to let it settle, and relaxed its atoms and its period. A real interface has many local structures, and this is only one model.", "method": "Plane-wave PAW DFT in our DFT code, with waves that fade out about a cutoff of 510 eV and end at 561, the one k-point (¼, ¼, ¼) and 0.01 eV of Gaussian smearing. The meta-GGA r²SCAN and the screened hybrid HSE06 each relaxed all the atoms, at a fixed lattice. The learned potential PET-MAD, which knows no charge, relaxed 76 starts near this site and proposed 32 forms. Rough neutral single points, and then the relaxed states' orbitals, suggested which charges could be stable with the Fermi level between about -1.6 and 2.7 eV on HSE06's scale below. No charge past ±4 was tried, nor past ±2 in a cell that differs from the clean one only by an O atom or an added H. r²SCAN relaxed the likeliest forms, and some that were built by rule, with the charge +1, 0, −1 or −2. In each charge that it held, it also relaxed any new form among the lowest two that another learned potential found from those forms and 32 or more distortions. That search had two rounds, whose starts and forms are counted together, repeats included. The second had more and other distortions, and handed up to twice as many forms to r²SCAN. Where the added atom had taken a like atom's site, the atoms were numbered anew so that the interstitial comes last, if that centred the model of the images better or let a lower form at the same place count. HSE06 relaxed the lowest of them and further starts, with the charge +2, +1, 0, −1 or −2. Each charge's lowest state was then solved again, in every functional, with a free spin and a search for lower electronic states. A charge counts only if it stays at the defect. Its periodic images are removed by this study's own solution of Komsa and Pasquarello's model, with a Gaussian charge and a fitted dipole between layers of calculated permittivity, lined up at the far atoms. As a check, HSE06 relaxed each state again in a cell of twice the area, without that search. A layer's band edges are calculated apart, in the same functional on a k-mesh, and lined up by the potential at its inner atoms. They are the bulk material's, and lack a thin layer's confinement, though a monolayer's are those of the lone sheet. A crystal's have r²SCAN's shift from spin–orbit coupling, which nothing else has, and a glass's lie in the tails of its bands. No energy has vibrations or temperature.", "known_errors": "Against 10 measured levels of dangling bonds at Si and SiC under SiO₂, HSE06 was 0.58 eV off on average (28% of the gap). That failed our check, as it did no better between like cases than predicting no change. On Si its +1/0 levels were on average 0.31 eV too low (28%), and its 0/−1 levels 0.13 eV too high (12%). On SiC those of a C adatom over a second-layer C, which may not be the measured centre, were 2.01 eV too high (62%). Against 46 measured levels of main-group defects in bulk crystals, placed in the middle of such stacks' channels, HSE06 gave a value for 43, and was 0.13 eV off on average (7% of the gap). That missed our marks, but beat predicting no change between like cases. Against 24 measured levels of transition metals placed likewise, HSE06 was 0.18 eV off on average (13% of the gap). That passed our check. Against 9 measured levels in insulators, which are less surely assigned, HSE06 gave a value for 7, and was 0.54 eV off on average (8% of the insulator's calculated gap), mostly too low. That missed our marks, but beat predicting no change between like cases. Against 36 measured valence offsets at insulators, HSE06 was 0.73 eV off on average (36% of their size), mostly too low. That missed our marks, but beat predicting no change between like cases. HSE06's isotropic hyperfine couplings were a median of 22% from 9 measured ones. That missed our marks, but beat predicting no change between like cases. This stack's HSE06 barrier for holes from Si into amorphous SiO₂, as a mean over its interfaces, is 0.61 eV (14%) under the median of 4 laboratories' measurements. This stack's HSE06 barrier for electrons from the valence edge of Si into amorphous SiO₂, as a mean over its interfaces, is 0.63 eV (15%) under the median of 2 laboratories' measurements. A 4×4 k-mesh moved r²SCAN's formation energies of seven defects by up to 0.03 eV (about 1%) in a stack on Si that is 12 Å wide, and a Si vacancy's by 0.18 eV (about 5%) in one of 11 Å. The search for forms had one round unless the method says two, and it can miss a lower one, above all in a glass. After one round, a harder search put some charge over 0.1 eV lower in r²SCAN in 18 of 70 random defects, by 0.55 eV on average (19% of those formation energies) and up to 1.3. After two, a third round did so in 8 of 50 others, by 0.47 eV on average (23% of those formation energies) and up to 1.0. A state with fewer than two unpaired electrons had our DFT code's light search for lower electronic states, and its standard one lowered none of 180 such states. In 139 defects, VASP's r²SCAN levels on the same structures differed by 0.02 eV on average (0.8% of the first layer's HSE06 gap).", "notes": ["In HSE06's charge +1, 0 and −1 the defect's rebonding has left Si84 short of a bond, about 5 Å away and 1.7 Å into the Si from interface 1, the upper (001) face of Si under SiO₂. In charge −1 an unpaired electron is centred there. In HSE06's charge +1 and 0 the defect's rebonding has left Si86 short of a bond, about 5 Å away and 1.9 Å into the Si from interface 1, the upper (001) face of Si under SiO₂. In charge +1 an unpaired electron is centred there. A carrier on such an atom counts as staying at the defect, but the place given and the model of the images don't follow it there. ", "A cell of twice the area moves HSE06's energy of charge +1 by +0.26 eV, 0 by +0.36 eV and −1 by +0.16 eV, so the values aren't converged to better than that.", "The defect may have further levels in its own layer's wider gap, since a charge whose orbital lies in the bands of Si can't be kept on it here.", "In charge −2 it lies 0.8 Å into the amorphous ZrO₂ from interface 2, the first interface of SiO₂ with ZrO₂.", "At a level outside the gap of Si, one of the two charges would in time give its carrier to those bands. It stays at the defect here, since this thin cell's gap is wider or its own atoms hold it."], "conventions": "Edges, levels and orbitals count from each functional's own valence edge of Si, where that layer comes nearest to the defect. A formation energy has the Fermi level there, and exchanges atoms with O₂ molecules. Atoms keep their numbers in the clean stack. The near atoms' places count from the defect's centre, with z across the layers. Each is at its periodic image nearest that, so a bond may cross the cell's edge. An IAO charge is an atom's charge in our DFT code's intrinsic atomic orbitals. A distortion includes any shift of whole layers against each other, which so small a cell can exaggerate.", "band_edges_eV": {"HSE06": {"Si": {"valence": 0.0, "conduction": 1.13}, "amorphous SiO₂": {"valence": -3.91, "conduction": 3.56}, "amorphous ZrO₂": {"valence": -3.09, "conduction": 1.97}}, "HISS": {"Si": {"valence": 0.0, "conduction": 1.41}, "amorphous SiO₂": {"valence": -4.4, "conduction": 4.14}, "amorphous ZrO₂": {"valence": -3.52, "conduction": 2.34}}, "TASK": {"Si": {"valence": 0.0, "conduction": 1.0}, "amorphous SiO₂": {"valence": -3.69, "conduction": 4.81}, "amorphous ZrO₂": {"valence": -2.83, "conduction": 1.84}}, "r²SCAN": {"Si": {"valence": 0.0, "conduction": 0.76}, "amorphous SiO₂": {"valence": -3.32, "conduction": 3.04}, "amorphous ZrO₂": {"valence": -2.63, "conduction": 1.36}}, "G₀W₀ from HSE06, in the bulk crystal, on HSE06's scale, with no like correction to the defect's levels": {"known_error": "G₀W₀'s edges aren't shown to be better than the hybrids'. It has no vertex terms or vibrations, its gap of Si is 1.41 eV, or 26% over the 1.12 measured at room temperature, and a start from r²SCAN made seven crystals' gaps 6 to 15% narrower.", "Si": {"valence": -0.55, "conduction": 0.86}}}, "lowest held charges as the Fermi level rises through the gap of Si": {"HSE06": ["−2"], "HISS": ["+1", "−2"], "TASK": ["−2"], "r²SCAN": ["−2"]}, "charge_transition_levels": [{"charges": "+1/0", "eV": {"HSE06": 0.05, "HISS": 0.26, "TASK": -0.15}, "against Si": {"in the gap": ["HSE06", "HISS"], "under the valence edge": ["TASK"]}, "in_HSE06": {"both_charges_can_be_the_lowest": false, "mass_weighted_distortion_angstrom_root_u": 2.6, "from the edges of Si, eV": {"over_valence": 0.05, "under_conduction": 1.08}, "from the edges of amorphous SiO₂, eV": {"over_valence": 3.96, "under_conduction": 3.51}, "from the edges of amorphous ZrO₂, eV": {"over_valence": 3.14, "under_conduction": 1.92}, "at the fixed atoms of charge +1": {"vertical_level_eV": 0.24, "relaxation_energy_eV": 0.19}, "eV in a cell of twice the area": 0.14}}, {"charges": "+1/−2", "eV": {"HSE06": -0.09, "HISS": 0.03, "TASK": -0.28}, "against Si": {"under the valence edge": ["HSE06", "TASK"], "in the gap": ["HISS"]}, "in_HSE06": {"both_charges_can_be_the_lowest": true, "mass_weighted_distortion_angstrom_root_u": 23.9, "note": "The two charges differ in their bonds, so the distortion and any relaxation energy include that rebonding, which may have a barrier.", "from the edges of Si, eV": {"over_valence": -0.09, "under_conduction": 1.22}, "from the edges of amorphous SiO₂, eV": {"over_valence": 3.82, "under_conduction": 3.65}, "from the edges of amorphous ZrO₂, eV": {"over_valence": 3.0, "under_conduction": 2.07}, "eV in a cell of twice the area": -0.17}}, {"charges": "0/−1", "eV": {"HSE06": 0.75, "HISS": 0.9, "TASK": 0.64, "r²SCAN": 0.59}, "against Si": {"in the gap": ["HSE06", "HISS", "TASK", "r²SCAN"]}, "in_HSE06": {"both_charges_can_be_the_lowest": false, "mass_weighted_distortion_angstrom_root_u": 1.8, "from the edges of Si, eV": {"over_valence": 0.75, "under_conduction": 0.38}, "from the edges of amorphous SiO₂, eV": {"over_valence": 4.66, "under_conduction": 2.81}, "from the edges of amorphous ZrO₂, eV": {"over_valence": 3.84, "under_conduction": 1.22}, "at the fixed atoms of charge −1": {"vertical_level_eV": 0.57, "relaxation_energy_eV": 0.18}, "eV in a cell of twice the area": 0.56}}, {"charges": "−1/−2", "eV": {"HSE06": -1.08, "HISS": -1.07, "TASK": -1.32, "r²SCAN": -1.28}, "against Si": {"under the valence edge": ["HSE06", "HISS", "TASK", "r²SCAN"]}, "in_HSE06": {"both_charges_can_be_the_lowest": false, "mass_weighted_distortion_angstrom_root_u": 23.0, "note": "The two charges differ in their bonds, so the distortion and any relaxation energy include that rebonding, which may have a barrier.", "from the edges of Si, eV": {"over_valence": -1.08, "under_conduction": 2.2}, "from the edges of amorphous SiO₂, eV": {"over_valence": 2.83, "under_conduction": 4.64}, "from the edges of amorphous ZrO₂, eV": {"over_valence": 2.01, "under_conduction": 3.05}, "eV in a cell of twice the area": -1.21}}], "U = E(q+1) + E(q−1) − 2E(q), in eV, by q": {"0": {"HSE06": 0.7, "HISS": 0.64, "TASK": 0.79}, "−1": {"HSE06": -1.83, "HISS": -1.97, "TASK": -1.96, "r²SCAN": -1.87}}, "charge_states": [{"charge": "+1", "formation_energy_eV": {"HSE06": -1.25, "HISS": -1.44}, "in_HSE06": {"net_spin_moment_mu_B": 1, "atoms": [{"atom": "O290", "bonds_angstrom": {"Si95": 1.638, "Si94": 1.659}, "bond_angles_degrees": [111.3], "iao_charge": -0.92}, {"atom": "Si86", "bonds_angstrom": {"Si78": 2.323, "Si89": 2.354, "Si73": 2.356}, "bond_angles_degrees": [105.5, 111.9, 119.8], "iao_charge": 0.0, "iao_charge_in_the_clean_stack": -0.15}, {"atom": "Si84", "bonds_angstrom": {"Si79": 2.345, "Si76": 2.362, "Si92": 2.366}, "bond_angles_degrees": [101.4, 110.2, 131.5], "iao_charge": 0.05, "iao_charge_in_the_clean_stack": -0.12}, {"atom": "Si95", "bonds_angstrom": {"O106": 1.615, "O99": 1.623, "O290": 1.638, "Si85": 2.393}, "bond_angles_degrees": [88.1, 104.1, 108.2, 109.6, 116.2, 126.1], "iao_charge": 1.43, "iao_charge_in_the_clean_stack": 1.08}, {"atom": "Si94", "bonds_angstrom": {"O97": 1.624, "O105": 1.626, "O290": 1.659, "Si85": 2.369}, "bond_angles_degrees": [88.5, 102.5, 105.7, 112.1, 117.9, 123.3], "iao_charge": 1.39, "iao_charge_in_the_clean_stack": 1.07}], "new_bonds_angstrom": {"Si94–O290": 1.66, "Si95–O290": 1.64}, "broken_bonds_angstrom": {"Si84–Si95": 3.48, "Si86–Si94": 3.24}, "largest_move_of_a_host_atom_angstrom": {"within 5 Å": 0.83, "beyond": 0.34}, "hirshfeld_spins": {"Si86": 0.33, "Si84": 0.26}, "hyperfine_couplings_MHz": [{"atom": "Si86", "isotope": "Si-29", "isotropic": -148.5, "principal_values": [-239.7, -104.9, -100.8]}, {"atom": "Si84", "isotope": "Si-29", "isotropic": -82.0, "principal_values": [-150.1, -49.0, -46.8]}, {"atom": "Si72", "isotope": "Si-29", "isotropic": -21.3, "principal_values": [-28.3, -18.1, -17.6]}, {"atom": "Si94", "isotope": "Si-29", "isotropic": 15.0, "principal_values": [12.8, 14.8, 17.3]}], "localised_orbitals": [{"eV": 0.21, "spin": "down", "filling": 0.0, "share_on_the_near_atoms": 0.7, "largest_shares": {"Si84": 0.22, "Si86": 0.21}}, {"eV": 0.42, "spin": "up", "filling": 0.0, "share_on_the_near_atoms": 0.66, "largest_shares": {"Si84": 0.22, "Si86": 0.15, "Si83": 0.07, "Si92": 0.05}}], "included_correction_for_periodic_images_eV": -0.13, "near_atoms_angstrom": {"O290": [-0.01, 0.13, 0.07], "Si94": [0.57, -1.18, -0.76], "Si95": [-1.39, 0.69, -0.6], "O97": [2.17, -0.89, -0.81], "O105": [0.23, -2.47, 0.17], "O99": [-1.14, 2.29, -0.76], "O106": [-2.62, 0.48, 0.43], "Si85": [-0.91, -0.65, -2.52], "Si251": [-0.06, -2.13, 1.76], "O220": [-1.54, -1.46, 1.83], "O237": [1.3, -1.33, 2.2], "O129": [2.17, 1.11, 1.68], "Si160": [-2.59, -0.24, 1.89], "Si96": [0.28, 3.12, -0.88], "Si91": [3.1, 0.4, -1.3], "O107": [0.93, 3.22, 0.62], "Si217": [2.58, -0.31, 2.36], "Si86": [1.94, -3.52, -2.53], "Si84": [-3.82, 2.32, -2.49], "Si73": [3.15, -2.08, -3.93], "Si79": [-2.2, 3.45, -3.76], "Si89": [3.55, -4.59, -1.18], "Si78": [0.4, -4.79, -3.71], "Si92": [-4.63, 4.05, -1.1], "Si76": [-4.95, 0.73, -3.84]}}, "change of HSE06's formation energy in a cell of twice the area, eV": 0.26}, {"charge": "0", "formation_energy_eV": {"HSE06": -1.2, "HISS": -1.18, "r²SCAN": -1.65}, "in_HSE06": {"net_spin_moment_mu_B": 0, "atoms": [{"atom": "O290", "bonds_angstrom": {"Si95": 1.634, "Si94": 1.7}, "bond_angles_degrees": [115.9], "iao_charge": -0.93}, {"atom": "Si84", "bonds_angstrom": {"Si79": 2.349, "Si76": 2.364, "Si92": 2.391}, "bond_angles_degrees": [98.9, 108.7, 126.4], "iao_charge": -0.03, "iao_charge_in_the_clean_stack": -0.12}, {"atom": "Si95", "bonds_angstrom": {"O106": 1.623, "O99": 1.626, "O290": 1.634, "Si85": 2.373}, "bond_angles_degrees": [87.1, 105.0, 106.5, 109.3, 117.6, 126.9], "iao_charge": 1.41, "iao_charge_in_the_clean_stack": 1.08}, {"atom": "Si86", "bonds_angstrom": {"Si78": 2.348, "Si73": 2.375, "Si89": 2.393}, "bond_angles_degrees": [100.1, 106.3, 112.1], "iao_charge": -0.12, "iao_charge_in_the_clean_stack": -0.15}, {"atom": "Si94", "bonds_angstrom": {"O105": 1.641, "O97": 1.645, "O290": 1.7, "Si85": 2.441}, "bond_angles_degrees": [83.5, 95.9, 99.4, 113.9, 119.1, 126.4], "iao_charge": 1.31, "iao_charge_in_the_clean_stack": 1.07}], "new_bonds_angstrom": {"Si94–O290": 1.7, "Si95–O290": 1.63}, "broken_bonds_angstrom": {"Si84–Si95": 3.36, "Si86–Si94": 2.78}, "largest_move_of_a_host_atom_angstrom": {"within 5 Å": 0.86, "beyond": 0.15}, "hirshfeld_spins": {"Si84": -0.17, "Si86": 0.1, "Si85": 0.03, "Si94": 0.03}, "included_correction_for_periodic_images_eV": 0.0, "near_atoms_angstrom": {"O290": [0.0, 0.0, 0.0], "Si95": [-1.36, 0.64, -0.64], "Si94": [0.66, -1.33, -0.83], "O97": [2.22, -0.85, -0.71], "O105": [0.25, -2.53, 0.21], "O99": [-1.08, 2.24, -0.73], "O106": [-2.59, 0.45, 0.41], "Si251": [-0.04, -2.12, 1.75], "Si85": [-0.93, -0.67, -2.57], "O220": [-1.53, -1.47, 1.87], "O237": [1.31, -1.31, 2.22], "O129": [2.17, 1.13, 1.68], "Si160": [-2.58, -0.24, 1.88], "Si96": [0.3, 3.12, -0.89], "Si91": [3.13, 0.41, -1.29], "O107": [0.95, 3.26, 0.62], "Si217": [2.59, -0.29, 2.34], "Si86": [1.78, -3.34, -2.38], "Si84": [-3.73, 2.21, -2.43], "Si73": [3.12, -2.11, -3.91], "Si79": [-2.21, 3.43, -3.74], "Si89": [3.49, -4.55, -1.21], "Si78": [0.44, -4.76, -3.68], "Si92": [-4.64, 4.01, -1.15], "Si76": [-4.94, 0.74, -3.84]}}, "change of HSE06's formation energy in a cell of twice the area, eV": 0.36, "higher_forms_without_the_electronic_search": {"r²SCAN": [{"eV_higher": 1.05, "net_spin_moment_mu_B": 0, "new_bonds_angstrom": {"Si94–O290": 1.61, "Si251–O290": 1.86}, "broken_bonds_angstrom": {"Si86–Si94": 3.33}}, {"eV_higher": 2.63, "net_spin_moment_mu_B": 0, "new_bonds_angstrom": {"Si119–O290": 1.65, "O272–O290": 1.47}, "broken_bonds_angstrom": {"Si119–O272": 2.52}}, {"eV_higher": 2.74, "net_spin_moment_mu_B": 0, "new_bonds_angstrom": {"Si217–O290": 1.67, "O237–O290": 1.48}, "broken_bonds_angstrom": {"Si217–O237": 2.51}}, {"eV_higher": 3.11, "net_spin_moment_mu_B": 0, "new_bonds_angstrom": {"O190–Zr230": 2.77, "O237–O290": 1.46, "Si251–O290": 1.67}, "broken_bonds_angstrom": {"O237–Si251": 2.44}}, {"eV_higher": 3.67, "net_spin_moment_mu_B": 0, "new_bonds_angstrom": {"O156–Zr239": 2.51, "Si189–O290": 1.65, "O244–Zr253": 2.82, "O262–O290": 1.46}, "broken_bonds_angstrom": {"Si189–O262": 2.64}}]}}, {"charge": "−1", "formation_energy_eV": {"HSE06": -0.45, "HISS": -0.29, "r²SCAN": -1.06}, "in_HSE06": {"net_spin_moment_mu_B": 1, "atoms": [{"atom": "O290", "bonds_angstrom": {"Si95": 1.631, "Si94": 1.756}, "bond_angles_degrees": [116.3], "iao_charge": -0.94}, {"atom": "Si84", "bonds_angstrom": {"Si79": 2.36, "Si76": 2.369, "Si92": 2.39}, "bond_angles_degrees": [96.6, 106.0, 122.5], "iao_charge": -0.1, "iao_charge_in_the_clean_stack": -0.12}, {"atom": "Si95", "bonds_angstrom": {"O99": 1.63, "O290": 1.631, "O106": 1.634, "Si85": 2.337}, "bond_angles_degrees": [86.4, 104.7, 106.6, 108.6, 119.1, 127.5], "iao_charge": 1.39, "iao_charge_in_the_clean_stack": 1.08}], "new_bonds_angstrom": {"Si94–O290": 1.76, "Si95–O290": 1.63}, "broken_bonds_angstrom": {"Si84–Si95": 3.29}, "largest_move_of_a_host_atom_angstrom": {"within 5 Å": 0.89, "beyond": 0.19}, "hirshfeld_spins": {"Si84": 0.42}, "hyperfine_couplings_MHz": [{"atom": "Si84", "isotope": "Si-29", "isotropic": -266.6, "principal_values": [-378.3, -212.3, -209.2]}, {"atom": "Si86", "isotope": "Si-29", "isotropic": -29.6, "principal_values": [-50.5, -19.4, -19.0]}, {"atom": "Si95", "isotope": "Si-29", "isotropic": -23.0, "principal_values": [-28.5, -20.5, -19.9]}, {"atom": "Si76", "isotope": "Si-29", "isotropic": -12.2, "principal_values": [-18.0, -10.3, -8.2]}], "localised_orbitals": [{"eV": 0.69, "spin": "up", "filling": 1.0, "share_on_the_near_atoms": 0.49, "largest_shares": {"Si84": 0.18, "Si86": 0.13, "Si85": 0.08, "Si94": 0.06}}], "included_correction_for_periodic_images_eV": -0.03, "near_atoms_angstrom": {"O290": [-0.01, -0.1, 0.0], "Si95": [-1.33, 0.61, -0.64], "Si94": [0.68, -1.43, -0.91], "O97": [2.23, -0.84, -0.69], "O99": [-1.04, 2.21, -0.68], "O105": [0.25, -2.58, 0.21], "O106": [-2.57, 0.44, 0.41], "Si251": [-0.04, -2.1, 1.72], "Si85": [-0.91, -0.67, -2.55], "O220": [-1.54, -1.48, 1.9], "O237": [1.31, -1.3, 2.23], "O129": [2.17, 1.15, 1.68], "Si160": [-2.58, -0.25, 1.86], "Si96": [0.31, 3.11, -0.9], "Si91": [3.12, 0.4, -1.3], "Si217": [2.59, -0.29, 2.31], "O107": [0.97, 3.28, 0.61], "Si84": [-3.68, 2.14, -2.36], "Si79": [-2.23, 3.39, -3.72], "Si92": [-4.64, 3.99, -1.2], "Si76": [-4.94, 0.76, -3.83]}}, "change of HSE06's formation energy in a cell of twice the area, eV": 0.16, "higher_forms_without_the_electronic_search": {"r²SCAN": [{"eV_higher": 0.7, "net_spin_moment_mu_B": 1, "new_bonds_angstrom": {"Si94–O290": 1.62, "Si251–O290": 1.82}, "broken_bonds_angstrom": {"Si86–Si94": 3.18}}]}}, {"charge": "−2", "formation_energy_eV": {"HSE06": -1.53, "HISS": -1.35, "r²SCAN": -2.34}, "in_HSE06": {"net_spin_moment_mu_B": 0, "atoms": [{"atom": "O290", "bonds_angstrom": {"Zr182": 1.932, "Zr140": 1.983}, "bond_angles_degrees": [113.9], "iao_charge": -0.72}], "new_bonds_angstrom": {"Zr140–O290": 1.98, "Zr182–O290": 1.93, "O190–Zr230": 2.45, "Zr245–O249": 2.59}, "largest_move_of_a_host_atom_angstrom": {"within 5 Å": 0.7, "beyond": 0.49}, "localised_orbitals": [{"eV": -2.53, "spin": "both", "filling": 1.0, "share_on_the_near_atoms": 0.59, "largest_shares": {"O290": 0.22, "O125": 0.14, "O273": 0.1, "O252": 0.07}}], "included_correction_for_periodic_images_eV": -0.4, "near_atoms_angstrom": {"O99": [-0.78, 1.94, -0.64], "O220": [-1.36, -1.17, 1.42], "O97": [2.01, -0.79, -0.77], "Si94": [0.86, -1.88, -1.2], "Si95": [-2.01, 0.95, -1.02], "Si85": [-0.85, -0.7, -2.33], "Si251": [-0.04, -2.09, 1.62], "O105": [0.3, -2.65, 0.12], "O129": [2.23, 1.0, 1.42], "O237": [1.34, -1.37, 2.09], "O106": [-2.77, 0.66, 0.38], "Si160": [-2.55, -0.13, 1.78], "Si96": [0.42, 3.0, -0.92], "Si91": [3.1, 0.33, -1.33], "O107": [1.13, 3.24, 0.54], "Si217": [2.62, -0.35, 2.26], "Zr140": [-1.79, 4.29, 5.32], "Zr182": [-1.31, -3.91, 7.13], "O290": [-0.57, 5.31, 6.51]}}, "change of HSE06's formation energy in a cell of twice the area, eV": 0.03, "higher_forms_without_the_electronic_search": {"r²SCAN": [{"eV_higher": 1.83, "net_spin_moment_mu_B": 0, "new_bonds_angstrom": {"Si138–O290": 1.62, "Zr140–O164": 1.99, "O190–Zr230": 2.39, "Zr245–O249": 2.62, "Si251–O290": 1.7}, "broken_bonds_angstrom": {"Si138–O164": 3.24}}, {"eV_higher": 2.05, "net_spin_moment_mu_B": 0, "new_bonds_angstrom": {"O121–Zr239": 2.35, "Si189–O290": 1.74, "O190–Zr230": 2.64, "Si217–O290": 1.89, "Zr245–O249": 2.62, "Zr260–O290": 2.18}, "broken_bonds_angstrom": {"Zr239–O273": 2.92, "Zr239–O286": 3.25}}, {"eV_higher": 2.75, "net_spin_moment_mu_B": 0, "new_bonds_angstrom": {"Si94–O290": 1.7, "O190–Zr230": 2.77, "Si251–O290": 1.74}}]}}], "to_add_to_HSE06's_formation_energies_eV": {"with O from amorphous SiO₂ that is in equilibrium with the element Si": 4.29}, "charges_tried_and_not_held": {"HSE06": {"+2": "a hole lay in the stack's own filled states, wholly or in part"}, "r²SCAN": {"+1": "a hole lay in the stack's own filled states, wholly or in part"}}, "agreement_of_the_functionals": {"formation_energies_of_one_sign": "4 of 4"}, "run_times": ["r²SCAN relaxation in our DFT code, 19 runs (289 to 290 atoms): 106 to 1,281 s each on 16 vCPUs (AMD EPYC, AMD EPYC 9755, Intel Xeon).", "search of the defect's forms with the learned potential PET-MAD, 2 runs (290 atoms): 597 to 742 s each on 16 vCPUs (AMD EPYC, Intel Xeon).", "r²SCAN single point with a search for lower states in our DFT code, 6 runs (289 to 290 atoms): 267 to 1,067 s each on 16 vCPUs (AMD EPYC, Intel Xeon, Intel Xeon 6975P-C, Intel Xeon Platinum 8488C).", "r²SCAN rough single points on the proposed forms in our DFT code, 8 runs (290 atoms): 116 to 396 s each on 16 vCPUs (AMD EPYC, AMD EPYC 9755, Intel Xeon).", "r²SCAN relaxation in our DFT code, 4 runs (289 to 290 atoms): 13 to 30 s each on one H100.", "relaxations with a learned potential, and not DFT, 6 runs (290 atoms): 9 to 18 s each on one shared H100.", "HSE06 relaxation in our DFT code, 6 runs (289 to 290 atoms): 323 to 1,684 s each on 32 vCPUs (AMD EPYC).", "HSE06 single point with a search for lower states in our DFT code, 6 runs (289 to 290 atoms): 1,065 to 4,991 s each on 32 vCPUs (AMD EPYC, Intel Xeon).", "r²SCAN single point with a search for lower states in our DFT code, 3 runs (290 atoms): 19 to 59 s each on one H100.", "HSE06 single point with a search for lower states in our DFT code, 6 runs (290 atoms): 56 to 276 s each on one H100.", "HISS single point with a search for lower states in our DFT code, 4 runs (290 atoms): 82 to 130 s each on one H100.", "HISS single point with a search for lower states in our DFT code (289 atoms): 1,199 s on 32 vCPUs (AMD EPYC).", "TASK single point with a search for lower states in our DFT code, 4 runs (290 atoms): 17 to 32 s each on one H100.", "TASK single point with a search for lower states in our DFT code (289 atoms): 371 s on 16 vCPUs (AMD EPYC).", "HSE06 relaxation in our DFT code, 5 runs (578 to 579 atoms): 58 to 124 s each on one H100."]}